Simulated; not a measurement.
{"formula": "K2DyNpO6", "space_group": "Fm-3m", "property": "effective masses", "method": {"name": "r²SCAN without spin–orbit coupling or phonons, as the bare bands' conductivity masses, averaged over each edge's carriers at 300 K", "program": "Our DFT code and BoltzTraP2 26.3.1"}, "notes": ["The distance to the next band is the least at one k-point, among the states within 0.1 eV of the edge.", "Real 4f levels, which are left out, can lie within the gap, and then take the place of a band edge.", "Values are capped at 50 mₑ. A heavier mass is only rough, and the interpolation's noise can make it far too light.", "In reality an actinide's 5f bands are much changed by spin–orbit coupling and by correlation, which are left out, so the figures for any edge that is made of them are only a rough guide.", "Coordinates of k are in the reciprocal axes of the conventional cell.", "The remaining notes are on the crystal's structure and ground state.", "Dy is calculated as trivalent, with its 4f electrons held in the core, so their moment and levels are left out. Its PAW file is pslibrary's, regenerated with an added f projector that was set by agreement with VASP.", "Where empty 5f levels set the gap, that in r²SCAN can be far narrower than a hybrid functional's, and we haven't tested it against measurement.", "With spin–orbit coupling a gap in r²SCAN is usually too narrow, so it needn't be nearer the real one than the gap without.", "The ground state's values with spin–orbit coupling are our DFT code's without it, plus the changes that VASP finds in r²SCAN, since our DFT code can't add it with our PAW files that hold 4f electrons in the core."], "caution": "Some of these results are doubtful; see the notes after them.", "structure": {"cell": {"a": 8.518}, "sites": [["K", "8c", 0.25, 0.25, 0.25], ["Dy", "4a", 0, 0, 0], ["Np", "4b", 0.5, 0.5, 0.5], ["O", "24e", 0.2635, 0, 0]], "relaxed_in": "r²SCAN", "starting_structure": "a calculated one from the Alexandria database"}, "values": {"electron_mass_mₑ": "over 50", "electron_density_of_states_mass_mₑ": "over 50", "conduction_bottom_at": "Γ", "distance_to_the_next_conduction_band_eV": 0.8, "hole_mass_mₑ": 2.4, "hole_density_of_states_mass_mₑ": 23, "effective_density_of_valence_states_at_300_K_per_cm3": 2.8e+21, "valence_top_at": "near k = (0.57, 0.48, 0)", "distance_to_the_next_valence_band_eV": 0.0}, "ground_state": {"method": "r²SCAN", "program": "our DFT code", "energy_above_hull_meV_per_atom": 12, "magnetic_order_without_4f_moments": "none"}, "notes_on_the_results": {"notes": ["The conduction band comes within 0.02 eV of its bottom at a point near k = (0.57, 0.48, 0) too.", "Electrons, whose edge lies at Γ: 2300 mₑ in all directions. Their band comes within 0.02 eV of that edge at a point near k = (0.57, 0.48, 0), where the gap counts as direct. Their density-of-states mass, with all bands and valleys, is 51 mₑ. At the edge's own wavevector, the next band lies 1.08 eV higher. Among the states within 0.1 eV of the edge, that vertical distance falls to about 0.80 eV.", "HSE06 puts the conduction bottom near k = (0.4, 0.4, 0), so the electrons' masses may differ from these.", "HSE06 puts the valence top near k = (0.4, 0.4, 0), so the holes' masses may differ from these.", "The gap of these bands, 1.41 eV, is well under HSE06's with spin–orbit coupling, 2.75, so their edges may be other states than the real ones, or have other shapes.", "The remaining notes are on the crystal's structure and ground state.", "The ground state's band edges weren't searched for again with spin–orbit coupling, so its gap with that may be too wide."], "on_the_method": {"known_error": "We have no test on bands as narrow as its electrons', whose masses depend strongly on the functional, and whose real carriers often hop as small polarons."}}, "run_times": {"this_property": ["Our DFT code, r²SCAN single point with band energies, 4 runs (10 atoms, 4×4×4 k-mesh): from 4 s (bands at 1 k-point) to 25 s (bands at 120 k-points) on 4 vCPUs (Intel Xeon), summing to 58 s.", "Our DFT code, r²SCAN single point with band energies, 3 runs (10 atoms, 4×4×4 k-mesh): from 8 s (bands at 252 k-points) to 30 s (bands at 320 k-points) on 16 vCPUs (Intel Xeon), summing to 48 s.", "BoltzTraP2, band interpolation and Boltzmann transport (10 atoms, 7 bands, 440 irreducible k-points): 19 s on 4 vCPUs (AMD EPYC).", "Together these used 18 vCPU-minutes."]}}